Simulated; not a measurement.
{"formula": "Sr2CuSi", "space_group": "Amm2", "property": "relaxed structure and formation energy", "method": {"name": "r²SCAN", "program": "dft", "known_error": "On alloys and other crystals with few anions or none in our tests, it missed measured formation enthalpies by 0.05 eV per atom and volumes by 1.5% on average. Its competing phases and elements may have used any of our builds. Put on one zero, their energies agreed within 0.13 meV per atom in nine of ten, but about one magnetic run in fifty ended in another state."}, "notes": ["A learned potential took the relaxation's first steps, and DFT finished it. No distortion of lower symmetry was looked for, except any that an order of spins or orbitals brings, so the crystal may be unstable against one.", "In our tests the cohesive energies of 22 transition metals missed by 0.4 eV per atom on average, and a compound carries its elements' errors in proportion.", "The states at the Fermi level are averaged over about 0.1 eV.", "A label such as Sr1 counts that element's sites, in the structure's order.", "The formation energy is relative to fcc Sr (ferromagnetic in r²SCAN, unlike the real metal; the moments lower that metal by about 8 meV per Sr atom), fcc Cu and diamond Si."], "caution": "Some of these results are doubtful; see the notes after them.", "values": {"formation_energy_eV_per_atom": -0.302, "energy_above_hull_meV_per_atom": 54, "cohesive_energy_eV_per_atom": 3.34, "band_gap_eV": 0.0, "states_at_fermi_level_per_eV_per_atom": 0.45, "unenhanced_sommerfeld_coefficient_mJ_per_K2_per_mol_of_atoms": 1.06, "density_g_per_cm3": 3.93, "volume_Å3_per_atom": 28.17, "magnetic_order": "antiferromagnetic", "kind_of_order_is_decided_in_this_method": true, "net_moment_μB_per_formula_unit": 0.0, "dimensions_of_bonding": 3, "is_polar": true, "nearest_neighbours_Å": {"Cu–Si": 2.36, "Sr–Cu": 3.11, "Sr–Si": 3.15}, "neighbours": {"Sr1": "3 Cu (2 at 3.11 and 1 at 3.33 Å), 4 Si at 3.45 Å and 6 Sr (2 at 3.78 and 4 at 3.94 Å)", "Sr2": "3 Si (2 at 3.15 and 1 at 3.26 Å), 4 Cu at 3.48 Å and 6 Sr (2 at 3.78 and 4 at 3.94 Å)", "Cu": "2 Si at 2.36 Å (138° apart) and 7 Sr (2 at 3.11, 1 at 3.33 and 4 at 3.48 Å)", "Si": "2 Cu at 2.36 Å (138° apart) and 7 Sr (2 at 3.15, 1 at 3.26 and 4 at 3.45 Å)"}, "lowest_mixture_of_other_formulas": [{"formula": "Sr2Si", "space_group": "Pnma", "share_of_atoms": 0.583, "formation_energy_eV_per_atom": -0.463, "structure_is_from": "the Materials Project"}, {"formula": "SrCu3", "space_group": "R-3m", "share_of_atoms": 0.222, "formation_energy_eV_per_atom": null, "structure_is_from": "OQMD"}, {"formula": "Sr2Cu3Si2", "space_group": "R-3m", "share_of_atoms": 0.194, "formation_energy_eV_per_atom": -0.369, "structure_is_from": "our own calculations"}], "energy_above_that_mixture_meV_per_atom": 54}, "structure": {"cell": {"a": 4.398, "b": 4.871, "c": 10.52}, "sites": [["Sr", "2a", 0, 0, 0], ["Sr", "2b", 0.5, 0, 0.2924], ["Cu", "2a", 0, 0, 0.6831], ["Si", "2b", 0.5, 0, 0.6024]], "relaxed_in": "r²SCAN", "before_relaxation": {"source": "a calculated one from the Alexandria database", "space_group": "Amm2", "cell": {"a": 4.408, "b": 4.835, "c": 10.676}, "sites": [["Sr", "2a", 0, 0, 0], ["Sr", "2b", 0.5, 0, 0.2905], ["Cu", "2a", 0, 0, 0.6848], ["Si", "2b", 0.5, 0, 0.5993]]}}, "notes_on_the_results": {"notes": ["The hull is built from a list of measured and predicted phases of these elements, in the same method. Most of those were relaxed by a learned potential and then loosely by DFT, which in a few left the potential's cell as it was. Unlike the crystal, the competing phases and elements weren't searched for opposed orders of spins that no one atom holds, which could lower some of them.", "Another structure of this formula, one from Alexandria in space group R3m, lies 50 meV per atom below the crystal. That structure has a formation energy of −0.352 eV per atom and 31.9 Å³ per atom, and is listed with 4 atoms in its primitive cell. On its own mesh of k-points, that structure's gap is zero in r²SCAN.", "Each spin is spread over several atoms or lies between them. The spin density's absolute value adds up to 0.43 μB per formula unit, and the moments within atomic spheres, without their signs, to 0.03. The state that counts as parallel spins has a net moment of 0.43 μB per formula unit. DFT often gives a metal weak moments that the real one lacks, so this one's may not be real.", "Another opposed order of its spins, which wasn't relaxed, may lie as low, and would have somewhat different moments and bands."]}, "run_times": {"relaxation_and_ground_state": ["The learned potential PET-MAD, first guess at the structure, which DFT may not use (4 atoms): 11 s on 4 vCPUs (AMD EPYC).", "r²SCAN single point, 9 runs: from 11 s (4 atoms, 288 k-points, light settings) to 46 s (8 atoms, 144 k-points, spin-polarised, light settings) on 4 vCPUs (Intel Xeon), summing to 3.6 min.", "r²SCAN single point, 2 runs (8 atoms, spin-polarised, light settings): 28 s (192 k-points) and 28 s (168 k-points) on 16 vCPUs (Intel Xeon).", "r²SCAN relaxation (4 atoms, 320 k-points, 6 steps): 35 s on 4 vCPUs (Intel Xeon).", "r²SCAN relaxation, 2 runs (4 atoms, 2,000 k-points): 14 s (5 steps) and 67 s (spin-polarised, 6 steps) on 16 vCPUs.", "r²SCAN single point, 21 runs (spin-polarised): from 12 s (4 atoms, 192 k-points, light settings) to 4.5 min (8 atoms, 1,024 k-points) on 4 vCPUs (Intel Xeon), summing to 24 min.", "r²SCAN single point, 2 runs (8 atoms, 1,024 k-points, spin-polarised): 10 to 26 min each on 4 vCPUs (Intel Xeon).", "r²SCAN single point with band energies (8 atoms, 1,024 k-points, bands at 172 k-points, spin-polarised): 5.0 min on 4 vCPUs (Intel Xeon).", "Together these used 5.2 vCPU-hours."]}}